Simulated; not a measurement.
{"formula": "La2Ni2Sn3", "space_group": "Cmcm", "property": "electric field gradients and quadrupole couplings", "method": {"name": "r²SCAN", "program": "our DFT code", "known_error": "In our tests on 74 crystals, 83 quadrupole couplings of various elements lay typically 10% from the measured ones, and within 25% four times in five, though small ones can be far off."}, "notes": ["The gradients are for atoms at rest. Vzz is the tensor's principal value of largest size. A coupling is the size of eQVzz/h, for the isotope's tabulated quadrupole moment Q (Stone, IAEA, INDC(NDS)-0833, 2021). A site's number counts its element's sites in the structure's order.", "Spin–orbit coupling is left out, which can move the gradients at and beside Sn. In our tests it moved some heavy elements' by next to nothing, and Bi's in Bi₂Se₃ by over half.", "The gradient at Ni is less sure than the known error says. In our repeats of gradients over 0.3 × 10²¹ V/m² that passed our other checks, our DFT code's and VASP's sizes differed by over a quarter at 17 of 48 sites of Ni and 12 of 44 of Ir, against 4% of all others."], "caution": "Some of these results are doubtful; see the notes after them.", "structure": {"cell": {"a": 4.613, "b": 19.651, "c": 7.24}, "sites": [["La", "4c", 0, 0.0447, 0.25], ["La", "4c", 0, 0.8341, 0.25], ["Ni", "8f", 0, 0.2958, 0.5567], ["Sn", "4c", 0, 0.2179, 0.25], ["Sn", "8f", 0, 0.4271, 0.0513]], "relaxed_in": "r²SCAN", "starting_structure": "a calculated one from the Alexandria database"}, "values": {"sites": {"La1": {"Vzz_1e21_V_per_m2": -7.67, "asymmetry": 0.69, "Vzz_axis": "along c", "isotope": "139La", "quadrupole_coupling_size_MHz": 38.2, "highest_NQR_line_MHz": 7.77}, "La2": {"Vzz_1e21_V_per_m2": 4.99, "asymmetry": 0.56, "Vzz_axis": "along c", "isotope": "139La", "quadrupole_coupling_size_MHz": 24.8, "highest_NQR_line_MHz": 5.15}, "Ni": {"Vzz_1e21_V_per_m2": -1.47, "asymmetry": 0.37, "isotope": "61Ni", "quadrupole_coupling_size_MHz": 5.75, "highest_NQR_line_MHz": 2.94}, "Sn1": {"Vzz_1e21_V_per_m2": -8.17, "asymmetry": 0.82}, "Sn2": {"Vzz_1e21_V_per_m2": -15.5, "asymmetry": 0.25}}}, "ground_state": {"method": "r²SCAN", "program": "our DFT code", "energy_above_hull_meV_per_atom": 92, "magnetic_order": "none"}, "notes_on_the_results": {"notes": ["At Ni, Sn1 and Sn2, a coarser mesh of k-points may change the gradient by up to a quarter, or by 0.04 × 10²¹ V/m² where it is small.", "Where the asymmetry is near 1, Vzz's sign and axis say little."]}, "run_times": {"this_property": ["Our DFT code, r²SCAN single point with electric field gradients, 2 runs (14 atoms): 20 s (288 k-points) and 67 s (756 k-points) on 16 vCPUs (Intel Xeon)."]}}